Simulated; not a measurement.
{"formula": "VMnFe6", "space_group": "Pm-3", "property": "plasma frequency and Fermi velocity", "method": {"name": "r²SCAN", "program": "The DFT code and BoltzTraP2 26.3.1", "known_error": "In our tests on 28 metals, its plasma frequencies missed the measured ones by 13% in the median and were mostly too high, most of all in the magnets Fe and FeSn, at 1.7 and 2.6 times the measured."}, "notes": ["BoltzTraP2 interpolated the bands from 121 irreducible k-points. The sums over the Fermi surface are at 300 K, without spin–orbit coupling. The plasma frequency is Drude's, unscreened. All electrons are taken to have one mean free path λ, which isn't calculated. Correlations that make electrons heavier are left out.", "These are the figures of the magnetic order that is given, and can change much with that order.", "The remaining notes are on the crystal's structure and ground state.", "r²SCAN puts the magnetic metals Cr, Fe and Co too low in energy beside many of their compounds, so one that has been made can seem unstable, most of all where that element is among its competing phases.", "r²SCAN can give a metal moments that are too large, or that the real one lacks, and can choose the wrong order."], "structure": {"cell": {"a": 4.608}, "sites": [["V", "1a", 0, 0, 0], ["Mn", "1b", 0.5, 0.5, 0.5], ["Fe", "6f", 0.2509, 0, 0.5]], "relaxed_in": "r²SCAN", "starting_structure": "a calculated one from the Alexandria database"}, "values": {"plasma_frequency_eV": 3.27, "rms_fermi_velocity_1e5_m_per_s": 2.98, "resistivity_times_mean_free_path_1e-16_ohm_m2": 15.8, "spin_polarisation_of_current_percent": 27}, "ground_state": {"method": "r²SCAN", "program": "dft", "energy_above_hull_meV_per_atom": 118, "magnetic_order": "ferrimagnetic"}, "notes_on_the_results": {"notes": ["The mean plasma frequency is 2.60 eV for the majority spin and 1.98 eV for the minority spin, which add in squares. In these sums the two spins have 0.15 and 0.41 states per eV and atom, with root-mean-square velocities of 4.61 and 2.11 × 10⁵ m/s. With one relaxation time, the current's spin polarisation is 27%, in favour of the majority spin."]}, "run_times": {"this_property": ["r²SCAN single point with band energies (8 atoms, 1,024 k-points, bands at 48 k-points, spin-polarised): 24 s on 4 vCPUs (AMD EPYC).", "r²SCAN single point with band energies, 2 runs (8 atoms, 1,024 k-points, spin-polarised): 13 s (bands at 121 k-points) and 22 s (bands at 320 k-points) on 16 vCPUs.", "BoltzTraP2, band interpolation and Boltzmann transport, 2 runs (8 atoms): 5 s (12 bands, 48 irreducible k-points) and 5 s (13 bands, 121 irreducible k-points) on 4 vCPUs (Intel Xeon).", "Together these used 12 vCPU-minutes."]}}